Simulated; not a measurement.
{"formula": "CeCu3Mn4O12", "space_group": "Im-3", "property": "magnetocrystalline anisotropy and orbital moments", "method": {"name": "r²SCAN with spin–orbit coupling, by second variation with a local stand-in for r²SCAN's exchange–correlation kernel in the spins' response", "program": "dft", "known_error": "On 20 ferromagnetic metals in our tests, given their measured structures and orders, it had the measured easy direction for 15 and the anisotropy constant within a factor of two for 10, but another order can reverse its sign."}, "notes": ["The finest k-mesh has 216 points, with 114 empty bands and a smearing of 0.1 eV.", "In the calculated order, spins are opposed in all of the Cu–Mn pairs at 3.17 Å and in none of the Cu–Cu pairs at 3.66 Å. The real crystal's pattern can be another.", "The remaining notes are on the crystal's structure and ground state.", "r²SCAN+U can choose the wrong magnetic order, or give one to a crystal that really has none."], "caution": "The crystal's structure or ground state is in some doubt; see the notes after the results.", "structure": {"cell": {"a": 7.323}, "sites": [["Ce", "2a", 0, 0, 0], ["Cu", "6b", 0, 0.5, 0.5], ["Mn", "8c", 0.25, 0.25, 0.25], ["O", "24g", 0, 0.1758, 0.2978]], "relaxed_in": "r²SCAN+U (U = 1 eV on Ce and 1.7 eV on Mn)", "starting_structure": "a calculated one from the Materials Project"}, "values": {"anisotropy_constant_MJ_per_m3": null}, "ground_state": {"method": "r²SCAN+U", "program": "dft", "energy_above_hull_meV_per_atom": 0, "magnetic_order": "ferrimagnetic"}, "notes_on_the_results": {"notes": ["None of the figures below is given as a value, since it is an oxide or a halide that comes out as a metal, which is often false and then spoils the anisotropy.", "Spin–orbit coupling is added to the collinear state by second variation. In r²SCAN the spin moments within atomic spheres are Ce −0.23, Cu −0.60, Mn 2.89, O −0.06 μB. This calculation leaves out the U, so its moments and gap differ from the ground state's. The net spin moment gives μ₀M = 0.62 T.", "Orbital moments within atomic spheres, in second variation, with the spins along a, and positive where parallel to the atom's spin: Ce −0.147; Cu 0.040; Mn −0.013 μB.", "The remaining notes are on the crystal's structure and ground state.", "The Mn ions lie on a symmetry axis and, by a rough count from the net moment, may have their d level partly filled, and no run started from a Jahn–Teller distortion that alternates from ion to ion. So r²SCAN+U could have missed a gap that needs such a distortion, or an order of the orbitals or charges.", "The crystal comes out as a metal with its U, which suits insulators: a U favours moments, and an order of charges or orbitals that would open a gap can be missed."]}, "run_times": {"this_property": ["r²SCAN single point with force-theorem magnetic anisotropy (20 atoms, 6×6×6 k-mesh, spin-polarised): 45 s on 16 vCPUs (AMD EPYC)."]}}